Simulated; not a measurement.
{"material": "A free film of polar orthorhombic (Pca2₁) HfO2 with (111) faces, 5 layers of cations thick, at its crystal's own lattice, with 1 × (NH2⁻ added on the polarisation's positive face and H⁺ added on its negative one) in the cell", "series": ["A free film of polar orthorhombic (Pca2₁) HfO2 with (111) faces, 5 layers of cations thick, at its crystal's own lattice. What changes is what cancels the polarisation's bound charge.", "A free film of a compound in the phase polar orthorhombic (Pca2₁) with (111) faces, 5 layers of cations thick, at its crystal's own lattice, with 1 × (NH2⁻ added on the polarisation's positive face and H⁺ added on its negative one) in the cell. What changes is the compound."], "method": "Plane-wave PAW DFT in VASP 6.6.1, with static nuclei and a 600 eV cutoff, on a neutral periodic film of Hf20O40H3N with 14 Å of vacuum and a dipole correction. It was cut from the crystal's r²SCAN+rVV10 structure (indexed on a cell of 5.225, 5.015 and 5.038 Å at 90.0°, 90.0° and 90.0°), with a face of 7.108 × 7.242 Å at 60.8°. Energies are on a 1×2 k-mesh that is shifted off Γ. Levels are on a 2×2 one with Γ, which can miss a band's edge, and so are HSE06's energies, as differences from r²SCAN+rVV10's. One-shot HSE06 is HSE06's energy and levels on r²SCAN+rVV10's orbitals, without self-consistency. There is no vibrational energy, substrate or electrode. The learned potential PET-MAD, with an electrostatic term of ours, relaxed 822 arrangements of a face on 1 cut of the crystal, with the inside held, and then 43 whole films. With its steps, r²SCAN+rVV10 relaxed 3 structures, and this is the lowest that keeps the phase. The others ended +0.00 and +0.22 eV from it. No larger cell was searched, and no other phase unless the film fell into it. Every atom was free, with no symmetry. The other functionals' values are single points on that structure and on its crystal's. By our own marks, a film keeps its phase if at most a twentieth of its middle layers' bonds break, as few are new, and as vectors they lie within 0.35 Å of the crystal's on average. A bond that moves by over 1.2 Å counts as broken.", "known_errors": ["We have no measured energy for this sort of ending.", "The crystals' ionisation energies in HSE06, one-shot or self-consistent, against 9 from photoemission on oxides and GaN: 7% off on average (our mark is 10%), and 3 are too large in size; the changes between them are 71% off (mark 50%), and 24 of 27 go the right way. This missed our marks.", "A search with twice the effort, from another seed, found a lower form, by over 0.02 J/m², in 3 of 34 films with an ending or moved ions that keep their phase. The largest gain was 0.09 J/m², or 8% of their mean surface energy.", "The records give the forms so found, but a film with no such start may have missed as much.", "With hydrogen on the faces, the levels depend on which of several nearly tied arrangements is lowest. In 33 of our first 94 watered films with several forms, those within 0.1 eV of each other differed by over 0.5 eV in the vacuum's step, and by up to 1.9 eV, or 30% of an ionisation energy.", "In PBEsol, Quantum ESPRESSO's energies for each area differ from VASP's by 1.1% on average, in 82 of our bare films.", "On average over the 348 of our bare HfO2 films that had both, one-shot HSE06 differs from self-consistent HSE06 by 0.3% in the energy for each area, +0.05 eV (+0.6%) in the ionisation energy and +0.13 eV (+2.5%) in the gap.", "Another code, our DFT code, with its own PAW files, puts the polar, antipolar and tetragonal crystals' r²SCAN+rVV10 energies over the monoclinic's within 2.1 meV per cation of VASP's, and within 3.5%."], "thickness_at_the_crystal's_density_nm": 1.47, "r²SCAN+rVV10_phase": "Of the 53 bonds that its middle has as cut, it has broken 0, and it has made 0 new. As vectors they lie 0.03 Å from the crystal's. The coordination there is 6.8. So it keeps its phase.", "energies": {"about": "The film's energy over that of its crystal and the gases, for the area of its two faces, so it's their mean. The cell takes up 1 NH3, as free molecules at 0 K.", "surface_energy_J_per_m2": {"r²SCAN+rVV10": 1.364, "r²SCAN": 1.146, "PBEsol": 1.071, "LDA": 1.24, "one-shot HSE06": 1.048, "spread_as_percent_of_the_main_value": 23}, "the_compound's_usual_phase": "monoclinic (P2₁/c)", "the_film's_energy_over_that_phase's_crystal_and_the_gases_meV_per_cation": {"r²SCAN+rVV10": 427.1, "r²SCAN": 382.9, "PBEsol": 360.1, "LDA": 396.3, "one-shot HSE06": 365.6}, "its_own_crystal's_part_of_that_meV_per_cation": {"r²SCAN+rVV10": 44.8, "r²SCAN": 61.7, "PBEsol": 60.0, "LDA": 48.6, "one-shot HSE06": 71.9}, "energy_of_the_change_from_the_bare_film_eV": {"for": "each pair of charges", "r²SCAN+rVV10": -2.24, "r²SCAN": -1.996, "PBEsol": -1.971, "LDA": -2.402, "one-shot HSE06": -1.733, "methods_agree_on_the_sign": "yes"}}, "r²SCAN+rVV10_stress": {"about": "The film's stress beyond its crystal's, as the mean of its two faces. It's positive where a face would shrink, and x is along the cell's first axis.", "surface_stress_N_per_m": {"xx": 5.56, "yy": 2.68, "xy": 0.03}}, "r²SCAN+rVV10_polarisation": {"the_crystal's_bound_charge_by_formal_charges": "0.91 e on each face of the cell (33 μC/cm²), positive on the bottom", "opposite_charge_of_the_moved_ions_e": 1, "cations'_mean_shift_against_the_anions_along_x_y_and_the_normal_A": {"in_the_crystal": [0.204, -0.114, -0.168], "in_the_film's_middle": [0.204, -0.12, -0.181]}, "about_that_shift": "The film's is the crystal's, plus the mean change in each middle cation's offset from the centre of the 8 anions that are its nearest in the unstrained crystal. ", "that_shift_in_the_middle_along_the_crystal's_as_percent_of_it": 104}, "levels_eV": {"the_top's_vacuum_over_the_bottom's": {"r²SCAN+rVV10": -0.15, "r²SCAN": -0.15, "PBEsol": -0.12, "LDA": -0.09}, "about_the_edges": "Against the vacuum beside each face. The film's own edges are its last filled and first empty levels, wherever in the film they lie. The crystal's edges are those of the bulk, placed by the mean potential at the middle layers' cations, so they leave out surface states and confinement.", "the_film's_own_edges": {"r²SCAN+rVV10": {"top": {"ionisation_energy": 5.95, "electron_affinity": 1.59}, "bottom": {"ionisation_energy": 6.1, "electron_affinity": 1.74}, "gap": 4.36}, "one-shot HSE06": {"top": {"ionisation_energy": 6.66, "electron_affinity": 1.12}, "bottom": {"ionisation_energy": 6.81, "electron_affinity": 1.27}, "gap": 5.54}}, "the_crystal's_edges": {"r²SCAN+rVV10": {"top": {"ionisation_energy": 6.52, "electron_affinity": 1.54}, "bottom": {"ionisation_energy": 6.67, "electron_affinity": 1.69}, "gap": 4.98}, "one-shot HSE06": {"top": {"ionisation_energy": 7.27, "electron_affinity": 1.04}, "bottom": {"ionisation_energy": 7.42, "electron_affinity": 1.19}, "gap": 6.23}}, "change_in_the_crystal's_ionisation_energy_from_the_bare_film_as_the_faces'_mean": {"r²SCAN+rVV10": -0.81, "one-shot HSE06": -0.81, "methods_agree_on_the_sign": "yes"}}, "r²SCAN+rVV10_structure": {"about": "Coordinations are Hoppe's effective ones, with their weighted bond lengths. An anion's charge is Bader's, with its hydrogens'. A face's anions are those down to 1.2 Å under its outer layer of cations.", "space_group_within_0.05_A": "P1", "its_cut_leaves_two_like_faces": false, "the_crystal": {"coordination": 6.8, "bond_A": 2.131, "bader_charge_e": 2.67, "anions": ["4 O on 3 cations at 2.10 Å, -1.32 e", "4 O on 4 cations at 2.17 Å, -1.34 e"]}, "layers_of_cations_from_the_top": {"coordination": [5.9, 6.8, 6.8, 6.7, 6.0], "bond_A": [2.109, 2.13, 2.131, 2.131, 2.14], "bader_charge_e": [2.64, 2.67, 2.67, 2.66, 2.63]}, "spacings_between_them_A": [2.927, 2.942, 2.932, 2.955], "their_changes_from_the_crystal's_percent": [-0.4, 0.1, -0.2, 0.6], "each_face's_anions_and_any_foreign_ones_inside": {"top": ["1 O on 2 cations at 2.00 Å, -1.28 e", "4 O on 3 cations at 2.14 Å, -1.33 e", "2 O on 4 cations at 2.17 Å, -1.33 e", "1 OH on 2 cations at 2.19 Å, -0.70 e"], "bottom": ["1 NH2 on 2 cations at 2.31 Å, -0.61 e", "1 O on 2 cations at 2.01 Å, -1.28 e", "4 O on 3 cations at 2.17 Å, -1.33 e", "2 O on 4 cations at 2.18 Å, -1.34 e"]}, "cell_A": [[7.108, 0.0, 0.0], [3.538, 6.319, 0.0], [0.0, 0.0, 30.0]], "fractional_positions": {"H": "0.2958 0.3028 0.7663; 0.5099 0.5830 0.2377; 0.3731 0.8404 0.2337", "O": "0.2487 0.2571 0.7407; 0.7392 0.9636 0.7288; 0.3130 0.8579 0.7214; 0.7948 0.3338 0.7196; 0.1457 0.6368 0.7059; 0.6725 0.6838 0.6789; 0.1349 0.1792 0.6678; 0.5091 0.2687 0.6666; 0.9330 0.9480 0.6407; 0.4006 0.6478 0.6302; 0.9922 0.5408 0.6267; 0.4756 0.9915 0.6223; 0.8054 0.3357 0.6058; 0.3327 0.3614 0.5810; 0.7977 0.8577 0.5708; 0.1779 0.9489 0.5681; 0.5872 0.6319 0.5420; 0.0535 0.3405 0.5333; 0.6533 0.2235 0.5295; 0.1355 0.6764 0.5239; 0.4642 0.0198 0.5085; 0.9939 0.0446 0.4833; 0.4570 0.5368 0.4724; 0.8301 0.6380 0.4697; 0.2454 0.3133 0.4439; 0.7093 0.0284 0.4362; 0.3185 0.9057 0.4319; 0.7965 0.3604 0.4256; 0.1216 0.7039 0.4134; 0.6545 0.7277 0.3833; 0.1139 0.2215 0.3740; 0.4907 0.3218 0.3707; 0.8886 0.0011 0.3492; 0.3452 0.7333 0.3428; 0.9833 0.5860 0.3327; 0.4491 0.0468 0.3278; 0.7626 0.4077 0.3052; 0.3174 0.3967 0.2814; 0.0783 0.0539 0.2770; 0.7797 0.8946 0.2761", "Hf": "0.9835 0.9942 0.7039; 0.9885 0.4682 0.6960; 0.4753 0.0144 0.6956; 0.4741 0.5450 0.6942; 0.6674 0.6728 0.6041; 0.6514 0.1622 0.6027; 0.1466 0.2123 0.5984; 0.1326 0.7037 0.5943; 0.3277 0.3523 0.5067; 0.3160 0.8415 0.5031; 0.8041 0.8992 0.5007; 0.7931 0.3864 0.4967; 0.9883 0.0344 0.4093; 0.9741 0.5288 0.4050; 0.4621 0.5823 0.4027; 0.4543 0.0708 0.3991; 0.6447 0.7297 0.3104; 0.6413 0.1966 0.3073; 0.1263 0.2705 0.3073; 0.1294 0.7640 0.2971", "N": "0.4296 0.7184 0.2557"}}, "run_times": ["a crystal's r²SCAN+rVV10 relaxation in VASP, with steps from PET-MAD (12 atoms): 430 s on 8 vCPUs (AMD EPYC).", "a search of the faces with the learned potential PET-MAD, 5 runs (60 to 64 atoms): 342 to 603 s each on 16 vCPUs (AMD EPYC, Intel Xeon).", "a film's r²SCAN+rVV10 relaxation in VASP, with steps from PET-MAD, 6 runs (60 to 64 atoms): 745 to 2,229 s each on 16 vCPUs (AMD EPYC, Intel Xeon).", "relaxations with the learned potential PET-MAD, 2 runs (60 to 64 atoms): 35 to 81 s each on 8 vCPUs (AMD EPYC, Intel Xeon).", "a film's single points in VASP, in r²SCAN+rVV10, r²SCAN, PBEsol and the LDA, with Bader's charges by critic2, 2 runs (60 to 64 atoms): 958 to 1,610 s each on 16 vCPUs (AMD EPYC, Intel Xeon).", "a film's one-shot HSE06 single point in VASP, after one in r²SCAN+rVV10, 2 runs (60 to 64 atoms): 1,053 to 1,650 s each on 16 vCPUs (AMD EPYC).", "a crystal's single points in VASP, in r²SCAN+rVV10, r²SCAN, PBEsol and the LDA, with Bader's charges by critic2, 2 runs (12 atoms): 207 to 257 s each on 8 vCPUs (AMD EPYC).", "a crystal's one-shot HSE06 single point in VASP, after one in r²SCAN+rVV10, 3 runs (12 atoms): 124 to 188 s each on 8 vCPUs (AMD EPYC).", "a crystal's r²SCAN+rVV10 relaxation in VASP, with steps from PET-MAD (12 atoms): 473 s on 16 vCPUs (AMD EPYC).", "a crystal's single points in VASP, in r²SCAN+rVV10, r²SCAN, PBEsol and the LDA, with Bader's charges by critic2 (12 atoms): 176 s on 16 vCPUs (AMD EPYC).", "a molecule's r²SCAN+rVV10 relaxation in VASP, and its single points in the other functionals (4 atoms): 344 s on 16 vCPUs (Intel Xeon)."]}